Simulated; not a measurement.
{"property": "adsorption energy", "adsorbate": "ZrCp(NMe2)3", "adsorbate_name": "(cyclopentadienyl)tris(dimethylamido)zirconium", "adsorbate_formula": "C11H23N3Zr", "surface": "bare Pt(111)", "series": ["Adsorption of compounds of Zr on bare Pt(111), changing the ligands", "Adsorption of ZrCp(NMe2)3 on the close-packed faces of bare metals, changing the metal"], "definition": "The energy of the slab with one adsorbate, less those of the relaxed clean slab and the free adsorbate, so that a negative one means binding. It has no zero-point, thermal or spin–orbit term.", "method": "Plane-wave PAW DFT, with a dipole correction and Gaussian smearing of 0.2 eV, extrapolated to none. r²SCAN+rVV10 relaxed the slabs at a cutoff of 570 eV with a Γ-centred 3×3 mesh. rev-vdW-DF2 and vdW-DF2 each relaxed the lowest structure and its references again, with no search of its own (so a looser form may be lower in it) and with the slab scaled to its own lattice, at 510 eV (570 for vdW-DF2). The free adsorbate is in a box, at Γ with 0.01 eV of smearing, relaxed from a conformer that the learned potential OrbMol chose. The DFT code's cutoffs are the middle of a smooth edge, and its single points have its search for lower electronic states. The slab's runs have no spin.", "slab": "The slab was cut from the bulk crystal, with 4 atomic layers. The lowest 2 are held at the bulk's places. Its cell has 64 Pt, and one adsorbate on one side, which is 0.94 per nm².", "search": "The learned potential PET-MAD with D3 and another learned potential proposed poses from 240 starts and 48 further moves. DFT took a few steps in 12 trials, and went on to relax 4. The search was for the whole molecule, and didn't look for its reactions, whose products may lie much lower. A further search with PET-MAD, from 80 more starts, let the molecule's ligands slip on its metal, and DFT's trials include its best whole poses. Starts were put in contact, so a barrier may lie between the gas and a structure here.", "known_errors": "Against 16 measured energies of NH₃ and small organic molecules on Cu, Ag, Au and Pt, r²SCAN+rVV10 failed our check. It missed them by 0.22 eV on average (31% of their mean), always binding too strongly, and changes between like cases by 0.22 eV (42%). The other methods' errors in the energies were 11% in rev-vdW-DF2, 34% in vdW-DF2 and 55% in RPBE (4 cases). None of those adsorbates had Zr. Against the RPA on its own structures, on Cu, Ru, Mo and TiN, r²SCAN+rVV10 bound molecules more strongly by 0.42 eV on average (44%, in 38 cases), and atoms and radicals by 0.45 eV (12%, in 17). rev-vdW-DF2 did so by 21% and 13%. In 70 random cases, two searches that were at least as thorough as this one differed by over 0.05 eV in five (by up to 1.2 eV, or about 50%), and in a sixth only one of them found a minimum with the molecule whole. So a lower structure is missed in a few per cent or more. In 25 cases, 1.3 to 2 times the area moved the energy by 0.02 eV on average (1%), and 0.19 at most. On ten metallic faces two more held layers moved CO's and O's energies by 0.06 eV on average (2%), and by 0.13 at most.", "notes": ["The energies here count from the unsheared slab, with the crystal's own stacking."], "adsorption_energy_eV": {"r²SCAN+rVV10": -3.63, "rev-vdW-DF2": -2.91, "vdW-DF2": -1.85}, "agreement": "The 3 functionals agree on the sign. They span 1.78 eV, or 49% of r²SCAN+rVV10's value.", "log10_of_the_desorption_rate_per_s": {"about": "Only an estimate, which takes the binding energy for the barrier. Its prefactor of 1e16 per second is assumed, and could be off by two or three powers of ten. Each 0.1 eV of error in the energy is about another, and r²SCAN+rVV10 mostly binds too strongly, so the true rate is probably higher, and may lie outside the range. A reaction may come first.", "150 °C": {"r²SCAN+rVV10": -27, "range_over_the_functionals": [-27, -6]}, "300 °C": {"r²SCAN+rVV10": -16, "range_over_the_functionals": [-16, 0]}}, "in_r²SCAN+rVV10": {"geometry": {"about": "A bond here is a distance within 0.4 Å of the sum of two covalent radii, or 0.3 Å with H.", "binding": "3 of its N are each bonded to 1 Pt of the surface.", "bonds_to_the_surface": {"adsorbate N (which had bonds to 2 C and 1 Zr) to surface Pt": {"ang": [2.13, 2.13, 2.14], "bond_index_ICOBI": [0.4, 0.39, 0.39]}}, "height_of_its_lowest_N_over_the_outermost_Pt_ang": 2.4, "its_most_changed_bonds_free_and_adsorbed_ang": {"Zr–N": [[2.061, 2.211], [2.061, 2.209], [2.073, 2.212]], "Zr–C": [[2.561, 2.664], [2.536, 2.63], [2.567, 2.616], [2.588, 2.631]], "C–N": [[1.442, 1.468], [1.444, 1.469], [1.445, 1.469], [1.446, 1.468]]}, "largest_move_in_the_slab_but_for_H_ang": {"Pt": 0.46}, "shortest_distance_to_its_periodic_images_ang": 3.13}, "parts_of_the_energy_eV": {"straining_the_slab": 1.07, "straining_the_adsorbate": 1.63, "between_its_periodic_images_without_the_slab": -0.05, "joining_the_two_in_those_shapes": -6.28}, "rVV10's_term_within_the_whole_eV": -1.49, "bader_charges_e": {"net_on_the_adsorbate's_atoms": 0.61, "at_its_closest_bonds_before_and_after": {"adsorbate N (which had bonds to 2 C and 1 Zr)": [-1.25, -1.1], "surface Pt": [-0.05, 0.04]}}, "dipole_of_the_free_adsorbate_debye": 0.41, "work_function_clean_and_covered_eV": [5.82, 3.4], "d_band_centre_of_the_clean_site_from_the_fermi_level_eV": {"Pt": -2.36}, "other_relaxed_structures": [{"binding": "3 of its N are each bonded to 1 Pt of the surface.", "closest_bonds": ["adsorbate N (which had bonds to 2 C and 1 Zr) to surface Pt, 2.14 Å", "adsorbate N (which had bonds to 2 C and 1 Zr) to surface Pt, 2.14 Å"], "energy_from_the_same_zero_eV": -3.49}, {"binding": "2 of its N are each bonded to 1 Pt of the surface; its Zr is bonded to 1 Pt of the surface.", "closest_bonds": ["adsorbate N (which had bonds to 2 C and 1 Zr) to surface Pt, 2.15 Å", "adsorbate N (which had bonds to 2 C and 1 Zr) to surface Pt, 2.15 Å"], "energy_from_the_same_zero_eV": -2.74}, {"binding": "It is split into C9H17N2Zr (bonded to the surface's Pt) and C2H6N (bonded to the surface's Pt). Within the adsorbate 1 Zr–N bond opened.", "energy_from_the_same_zero_eV": -3.34}], "structure": {"about": "In Å, from the slab's nearest atom, with z along the outward normal.", "cell_ang": [[11.102, 0.0, 0.0], [-5.551, 9.615, 0.0], [0.0, 0.0, 31.0]], "adsorbate": ["Zr -1.41 0.82 2.48", "C -1.54 -0.42 4.80", "C -2.52 0.60 4.85", "C -1.85 1.84 4.85", "C -0.46 1.59 4.81", "C -0.28 0.20 4.81", "H -1.72 -1.48 4.80", "H -3.58 0.47 4.91", "H -2.32 2.81 4.92", "H 0.33 2.33 4.82", "H 0.67 -0.31 4.84", "C -3.40 -1.64 2.51", "N -3.31 -0.24 2.09", "C -4.58 0.41 2.44", "H -3.64 -1.69 3.58", "H -4.21 -2.15 1.95", "H -2.48 -2.18 2.30", "H -4.83 0.23 3.49", "H -5.40 -0.02 1.82", "H -4.56 1.48 2.23", "C 1.74 0.39 2.43", "N 0.47 -0.26 2.06", "C 0.55 -1.68 2.44", "H 1.95 0.24 3.49", "H 2.57 -0.05 1.85", "H 1.72 1.45 2.19", "H 1.36 -2.17 1.87", "H 0.77 -1.78 3.51", "H -0.37 -2.20 2.19", "C -2.65 3.77 2.44", "N -1.45 2.99 2.09", "C -0.29 3.78 2.51", "H -2.68 4.70 1.83", "H -2.62 4.07 3.49", "H -3.56 3.22 2.22", "H -0.25 4.73 1.94", "H -0.37 4.02 3.57", "H 0.65 3.25 2.30"], "nearest_atoms_of_the_slab": ["Pt 0.00 0.00 0.00", "Pt -2.83 0.00 0.02", "Pt -1.42 2.45 0.02", "Pt -5.60 0.02 -0.46", "Pt -2.82 4.84 -0.46", "Pt 2.76 0.02 -0.46", "Pt 1.36 -2.41 -0.46", "Pt -0.02 4.84 -0.44", "Pt -4.20 -2.40 -0.44", "Pt 1.40 2.45 -0.38", "Pt -1.43 -2.44 -0.38", "Pt -4.24 2.45 -0.40", "Pt 4.13 -2.39 -0.42", "Pt -6.97 2.43 -0.39", "Pt -5.59 4.82 -0.39", "Pt 2.75 4.82 -0.39"]}}, "as_the_other_functionals_relaxed_it": {"rev-vdW-DF2": {"lattice_longer_by_percent": 0.7, "bond_from_its_N_to_Pt_ang": 2.15}, "vdW-DF2": {"lattice_longer_by_percent": 4.9, "bond_from_its_N_to_Pt_ang": 2.21}}, "orbital_levels_from_the_vacuum_eV": {"about": "An empty level within 1.2 eV of the vacuum is left out.", "r²SCAN+rVV10": {"free_adsorbate": {"highest_filled": -4.51}}}, "runs_below": "They are those on the slab with its adsorbate, and any that ran out of memory. The references' had like inputs, and are left out with their warnings. The first steps were stopped after six on purpose, which the DFT code can call a failure.", "run_times": ["run in the DFT code that needed more memory, 2 runs: 65 to 142 s each on 8 vCPUs (AMD EPYC).", "relaxations with a learned potential, and not DFT (102 atoms): 32 s on one shared H100.", "search for poses with the learned potential PET-MAD-S 1.6.0 and D3, 2 runs (102 atoms): 1,176 to 1,742 s each on 16 vCPUs (AMD EPYC).", "r²SCAN+rVV10 first steps from several poses in the DFT code, 3 runs (102 atoms): 2,310 to 3,404 s each on 8 vCPUs (AMD EPYC, Intel Xeon).", "r²SCAN+rVV10 relaxation, 4 runs (102 atoms): 285 to 2,214 s each on 8 vCPUs (AMD EPYC, Intel Xeon).", "r²SCAN+rVV10 single point, 4 runs (102 atoms): 316 to 1,247 s each on 16 vCPUs (AMD EPYC, Intel Xeon).", "rev-vdW-DF2 relaxation (102 atoms): 1,293 s on 8 vCPUs (AMD EPYC).", "rev-vdW-DF2 single point (102 atoms): 103 s on 16 vCPUs (Intel Xeon).", "vdW-DF2 relaxation (102 atoms): 1,032 s on 16 vCPUs (Intel Xeon).", "vdW-DF2 single point (102 atoms): 149 s on 16 vCPUs (Intel Xeon)."]}